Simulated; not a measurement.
{"formula": "Tl2(SH)Br", "space_group": "P2_1/m", "property": "relaxed structure and formation energy", "method": {"name": "r²SCAN+rVV10", "program": "our DFT code"}, "notes": ["The values with spin–orbit coupling rest on a further run, with no atom moved. All the others leave it out. In our tests on six compounds, our DFT code and VASP differed by 0.01 eV per atom on average in the coupling's effect on the formation energy.", "The hull is built from a list of measured and predicted phases of these elements, in the same method. Most of those were relaxed by a learned potential and then loosely by DFT, which in a few left the potential's cell as it was.", "Without spin–orbit coupling, which lowers free atoms of Tl, Pb, Bi and Po, the cohesive energy is too high.", "The formation energy leaves out zero-point energy, which matters with so much hydrogen.", "A label such as Tl1 counts that element's sites, in the structure's order.", "Our list of phases has no other structure of this formula, so none was compared.", "Without spin–orbit coupling, the gap in r²SCAN+rVV10 of a halide of Tl or Pb is typically about 10% too narrow.", "With spin–orbit coupling a gap in r²SCAN+rVV10 is usually too narrow, so it needn't be nearer the real one than the gap without."], "caution": "Some of these results are doubtful; see the notes after them.", "structure": {"cell": {"a": 6.442, "b": 4.6, "c": 9.246, "beta": 109.22}, "sites": [["Tl", "2e", 0.2664, 0.25, 0.4336], ["Tl", "2e", 0.2823, 0.25, 0.9949], ["H", "2e", 0.5671, 0.25, 0.7743], ["S", "2e", 0.7871, 0.25, 0.8055], ["Br", "2e", 0.76, 0.25, 0.3001]], "relaxed_in": "r²SCAN+rVV10", "before_relaxation": {"source": "a calculated one, made by putting other elements into a structure from the Materials Project or the Crystallography Open Database and relaxing it with the learned potential PET-OMat", "space_group": "P2_1/m", "cell": {"a": 7.333, "b": 4.741, "c": 9.391, "beta": 112.96}, "sites": [["Tl", "2e", 0.1896, 0.25, 0.4023], ["Tl", "2e", 0.2982, 0.25, 0.9963], ["H", "2e", 0.6003, 0.25, 0.7395], ["S", "2e", 0.7962, 0.25, 0.8302], ["Br", "2e", 0.7276, 0.25, 0.306]]}}, "values": {"formation_energy_eV_per_atom": -0.554, "energy_above_hull_meV_per_atom": 14, "cohesive_energy_eV_per_atom": 2.87, "band_gap_eV": 2.0, "gap_is_direct": false, "least_direct_gap_eV": 2.05, "density_g_per_cm3": 6.7, "volume_Å3_per_atom": 25.87, "magnetic_order": "none", "formation_energy_with_spin_orbit_eV_per_atom": -0.494, "band_gap_with_spin_orbit_eV": 1.8, "least_direct_gap_with_spin_orbit_eV": 1.85, "dimensions_of_bonding": 3, "is_polar": false, "nearest_neighbours_Å": {"H–S": 1.35, "H–Br": 3.04, "Tl–S": 3.07, "Tl–Br": 3.08}, "neighbours": {"Tl1": "3 Br (1 at 3.08 and 2 at 3.41 Å), 2 S at 3.13 Å and 2 Tl at 3.66 Å [1 more Br at 3.77 Å]", "Tl2": "3 S (2 at 3.07 and 1 at 3.09 Å), 3 Br (1 at 3.42 and 2 at 3.51 Å) and 2 Tl at 3.60 Å", "H": "1 S at 1.35 Å, facing 2 Br at 3.04 Å (S–H···Br 130°)", "S": "1 H at 1.35 Å and 5 Tl (2 at 3.07, 1 at 3.09 and 2 at 3.13 Å)", "Br": "2 H at 3.04 Å (bonded to other atoms) and 6 Tl at 3.08 to 3.51 Å"}, "lowest_mixture_of_other_formulas": [{"formula": "Tl6SBr4", "space_group": "P4/mnc", "share_of_atoms": 0.55, "formation_energy_eV_per_atom": -0.821, "structure_is_from": "the Materials Project"}, {"formula": "TlSH", "space_group": "Pbcm", "share_of_atoms": 0.3, "formation_energy_eV_per_atom": -0.302, "structure_is_from": "OQMD"}, {"formula": "H2S", "space_group": "Pbcm", "share_of_atoms": 0.15, "formation_energy_eV_per_atom": -0.175, "structure_is_from": "the Materials Project"}], "energy_above_that_mixture_meV_per_atom": 14}, "notes_on_the_results": {"notes": ["DFT reaches this structure both by itself and after a learned potential has taken the relaxation's first steps. No distortion of lower symmetry was looked for, except any that an order of spins or orbitals brings, so the crystal may be unstable against one.", "The crystal's relaxation moved far from the starting structure.", "Through its 2 S and 3 Br, Tl1 shares edges with 8 Tl, and corners with 7 Tl (Tl–Br/S–Tl 110 to 173°). Through its 3 S and 3 Br, Tl2 shares edges with 10 Tl, and corners with 7 Tl (Tl–Br/S–Tl 110 to 173°).", "The formation energy is relative to hcp Tl, H₂ molecules, orthorhombic S₈ and solid Br₂.", "No moments survive from a start with parallel spins.", "The band gap is indirect, from a point near k = (0.3, 0, −0.1) to a point near k = (0.5, 0.41, 0). The least direct gap lies at a point near k = (0.5, 0.39, 0). Here k is in the reciprocal axes of the conventional cell."], "on_the_method": {"known_error": "On compounds with a large volume per atom in our tests, it missed measured formation enthalpies by 0.06 eV per atom and volumes by 1.7% on average. Its competing phases and elements may have used any of our builds. Put on one zero, their energies agreed within 0.13 meV per atom in nine of ten, but about one magnetic run in fifty ended in another state."}}, "run_times": {"relaxation_and_ground_state": ["Our DFT code, r²SCAN+rVV10 single point, 3 runs (10 atoms, 36 k-points): from 14 s to 31 s (spin-polarised) on 4 vCPUs (Intel Xeon), summing to 75 s.", "Our DFT code, r²SCAN+rVV10 relaxation, 4 runs (10 atoms): from 3 s (36 k-points, 2 steps) to 14 s (36 k-points, 11 steps) on 16 vCPUs, summing to 35 s.", "Our DFT code, r²SCAN+rVV10 relaxation (10 atoms, 24 k-points, 11 steps): 40 s on 4 vCPUs (Intel Xeon).", "Our DFT code, r²SCAN+rVV10 single point with band energies (10 atoms, 36 k-points, bands at 110 k-points): 6 s on 16 vCPUs (AMD EPYC).", "Our DFT code, r²SCAN+rVV10 single point with band energies, 2 runs (10 atoms, 36 k-points): 14 s (bands at 30 k-points) and 15 s (bands at 43 k-points) on 4 vCPUs (Intel Xeon).", "Our DFT code, r²SCAN+rVV10+SOC single point with band energies, 2 runs (10 atoms, 36 k-points): 5 s (bands at 16 k-points) and 7 s (with a search for the band edges over many further k-points) on 16 vCPUs (AMD EPYC).", "Together these used 24 vCPU-minutes."]}}